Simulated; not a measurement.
{"formula": "Ta3Ru2", "space_group": "P4/mmm", "property": "magnetic moments under pressure", "method": {"name": "r²SCAN, from cells of slightly less and more volume with the shape and atoms relaxed, at 0 K", "program": "dft", "known_error": "In our tests of r²SCAN on three strongly magnetic metals, the net moment's fall with pressure was within 12% of the measured one in two of them, but three times too small in YFe₂, and in 29 crystals whose d ln m/d ln V was 1 or more, another meta-GGA found no magnetic order in half, and typically differed by a factor of two in the rest."}, "notes": ["The values leave out spin–orbit coupling.", "The remaining notes are on the crystal's structure and ground state.", "The magnetic orders were compared without spin–orbit coupling, which is strong on Ru, and can change which is lowest."], "caution": "The crystal's structure or ground state is in some doubt; see the notes after the results.", "structure": {"cell": {"a": 3.198, "c": 15.823}, "sites": [["Ta", "1a", 0, 0, 0], ["Ta", "1d", 0.5, 0.5, 0.5], ["Ta", "2g", 0, 0, 0.1955], ["Ta", "2g", 0, 0, 0.3957], ["Ru", "2h", 0.5, 0.5, 0.0981], ["Ru", "2h", 0.5, 0.5, 0.2916]], "relaxed_in": "r²SCAN", "starting_structure": "a calculated one from the Materials Project"}, "values": {"log_moment_slope_with_log_volume": 4.6, "hydrostatic_bulk_modulus_GPa": 250}, "ground_state": {"method": "r²SCAN", "program": "dft", "energy_above_hull_meV_per_atom": 62, "magnetic_order": "ferromagnetic", "kind_of_order_is_decided_in_this_method": false}, "notes_on_the_results": {"notes": ["With 2% less and more volume (steps of 0.02 in ln V), and the shape and atoms relaxed, in the same magnetic order, the pressure changes by +5.21 and −4.79 GPa, which is a bulk modulus of 250 GPa. Each 1% of volume changes a by 0.33% and c by 0.33%.", "The integral of the spin density's size, which is 0.16 μB per atom, changes by −9.11% when squeezed and by +9.27% when stretched, so d ln m/d ln V is 4.60. The net moment changes by −0.045 and +0.038 μB per formula unit.", "The remaining notes are on the crystal's structure and ground state.", "Learned potentials relaxed some other structures of this formula and put them higher, and DFT didn't calculate them, so one may still be lower.", "The magnetic order is undecided, since the lowest states are too close to rank with confidence. DFT often gives a metal weak moments that the real one lacks, so this one's may not be real."]}, "run_times": {"this_property": ["r²SCAN relaxation in a fixed cell, 7 runs (10 atoms, 512 k-points, spin-polarised): from 22 s (3 steps) to 29 s (4 steps) on 16 vCPUs (AMD EPYC), summing to 3.1 min."]}}